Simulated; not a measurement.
{"film": "amorphous InGaZnO₄ of low density (4.75 g/cm³)", "defect": "one added H", "method": "Plane-wave PAW DFT in VASP 6.6.1, with the potentials In_d, Ga_d_GW, Zn, O and H, at 450 eV, in a periodic amorphous cell of about 72 metal atoms, made self-consistent at the one k-point (¼, ¼, ¼). Each run begins with a rough one in PBEsol, which in a charged cell gives a BRMIX warning, as it starts from neutral atoms. Every run is a single point at a structure that r²SCAN relaxed in our DFT code, in a cell that a learned potential had quenched. A defect's structure is a minimum from a search about one site. It needn't be the lowest there, nor its charge the stable one. The cell has one defect for about 100 O, and a uniform background cancels any charge. Its O are matched to the perfect film's by the least movement, which also names any vacant site, and a distance from the defect is from the nearest of that site and its H. r²SCAN and LAK are meta-GGAs, and HSE06 is a screened hybrid. A shift is a core electron's binding energy, as XPS sees it, less its element's mean in the perfect cell. An initial-state shift has no hole, and is that of the depth of r²SCAN's 1s level, for the metals too. A shift with the hole comes from the cost in total energy of taking an electron from one atom's O 1s, In 3d, Ga 2p or Zn 2p shell and out of the cell, while the valence electrons relax, without spin, and the atoms and the other core electrons are held. That cost less the 1s level's depth is set against its mean over eight O, or two atoms of that metal, drawn at random from the perfect cell, and the difference is added to the initial-state shift. A defect's cell is aligned with the perfect one on the levels of the half of the atoms that lie furthest from the defect. The atoms described are any hydroxyl's O, the nearest metal to any H on metal and, where electrons are trapped, the nearby metal or pair of metals whose spheres gain most s electrons in r²SCAN. Beside an H, those must also match the metals that hold the electrons in our DFT code. If that leaves no O or no metal, the most changed one is added, which is that within 4 Å whose 1s level the defect moves most, up or down. In, Ga and Zn count as bonded to O within 2.65, 2.35 and 2.5 Å, and to H within 2.45, 2.2 and 2.25, and H to O within 1.3.", "film's_making": "The film is modelled by 8 cubic, periodic and stoichiometric cells of 168 atoms, with no surface and no hydrogen of their own. A learned potential cooled each from a melt, at 10 K/ps from 1,900 to 700 K, in a swollen box that it then released, which left it less dense, with wider voids. r²SCAN relaxed the cells to zero pressure, though a cube keeps a shear stress of about 1 GPa, and aged them: it put a vacancy (neutral, and +2) or a proton at each O, or a hydride beside each metal atom, relaxed, undid that and relaxed again, and kept any form that was over 0.04 eV lower with no O–O or metal–metal bond. A wider search can still find lower ones. A sputtered or ALD film isn't made so, and its structure may differ.", "known_errors": "An initial-state shift can have the wrong sign beside a defect: in our first 450 or so defects, r²SCAN's hole added 0.4 to 1.0 eV at a hydroxyl, and took 0.3 to 1.0 eV from a metal with trapped electrons, 0.2 ± 0.1 from a hydride's metal and 0.1 ± 0.2 from an O beside a vacancy. Beside a charged defect that was alone, with no free carriers, the shifts would be roughly 0.2 eV higher for each positive charge and lower for each negative one, which can be 100% of them, and that isn't added. The few drawn atoms leave the zero of the shifts with a hole unsure by about 0.04 eV, or 8% of a shift of 0.5 eV. In five defects' cells, a cutoff of 600 eV or four k-points moved r²SCAN's shifts by at most 0.01 eV, or 2% of their mean size. Between gases, such shifts were within about 5% of those of PySCF with all electrons, though each metal had only two or three gases. No larger cell was tried, and no second code has repeated a film.", "lab_check": "Against hydroxyls' measured O 1s shifts in eight crystalline hydroxides and oxyhydroxides, r²SCAN's were 14% (0.16 eV) off on average, mostly too small, which passes our bar of 25%. LAK's and HSE06's were 12% off. In amorphous InGaZnO₄, ZnGa₂O₄ and ZnAl₂O₄, seven separations of O 1s from a metal's line, less the same in that metal's own oxide, were 92% (0.23 eV) off in r²SCAN, which misses that bar, though the sources themselves scatter by 0.1 to 0.3 eV. The shifts of metal–metal bonds in GaSe and InSe had the right sign and were 33% too small, but are too few for a test. No shift at a vacancy or a hydride was checked.", "series": "XPS shifts: added H atoms in amorphous InGaZnO₄ of low density (4.75 g/cm³)", "cell": {"name": "cell 3, site 135", "atoms_with_no_defect": "In24 Ga24 Zn24 O96", "side_Å": 13.65, "film's_density_g/cm³": 4.75}, "charge": "−1", "hydrogen_is": "H on metal", "atoms_within_4_Å_of_the_defect_or_described_below,_by_their_numbers_in_this_cell,_xyz_in_Å": "H 168: 0.00 0.00 0.00; In 0: 1.35 -1.01 0.28; O 165: -1.19 1.17 -2.12; Zn 67: -2.12 1.84 -0.47; O 135: 2.61 -0.13 1.76; O 167: -3.02 0.60 0.77; O 153: 1.12 -2.96 0.91; O 103: 2.78 -1.37 -1.18; O 136: -0.99 3.25 0.25; Ga 31: 0.19 2.00 -2.93; O 82: 3.09 1.66 -0.61; O 111: -3.15 -1.14 -1.76; O 126: -1.66 1.88 2.88; Ga 41: -2.45 0.06 -2.94; O 95: 1.93 1.20 -3.18", "about_this_form": ["This form came from a search for H on metal, which usually isn't the lowest at this charge: in r²SCAN a hydroxyl beside a metal–metal bond is often lower."], "atoms": [{"line": "O 1s of atom 103", "is": "the most changed O within 4 Å", "neighbours_(and_how_many_O_each_metal_has)": "Zn at 1.94 Å (4 O), In at 2.03 Å (5 O), In at 2.08 Å (3 O)", "from_the_defect_Å": 3.32, "in_the_perfect_film": "Zn at 1.95 Å (4 O), In at 2.00 Å (4 O), In at 2.06 Å (5 O)", "moved_from_there_Å": 0.45, "initial-state_shift_in_r²SCAN_eV": -0.55, "of_which_the_change_from_the_perfect_film_eV": -0.61, "shift_with_the_hole_eV": {"r²SCAN": -0.59, "LAK": -0.59, "HSE06": -0.62}}, {"line": "In 3d of atom 0", "is": "the nearest metal to an H on metal", "neighbours": "O at 2.06, 2.08 and 2.14 Å; H at 1.71 Å; nearest metal Zn at 3.16 Å", "from_the_defect_Å": 1.71, "in_the_perfect_film": "O at 2.00, 2.06, 2.07 and 2.08 Å; nearest metal Zn at 2.79 Å", "moved_from_there_Å": 1.53, "initial-state_shift_in_r²SCAN_eV": -0.27, "of_which_the_change_from_the_perfect_film_eV": -0.13, "shift_with_the_hole_eV": {"r²SCAN": -0.25, "LAK": -0.3, "HSE06": -0.32}}], "other_atoms_within_4_Å": {"columns": "the atom (and its neighbours), its distance from the defect in Å, its initial-state shift in r²SCAN, and the change in that from the perfect film, in eV", "rows": ["O 165 (Ga2Zn) 2.70 0.40 -0.07", "Zn 67 (4 O) 2.85 -0.03 0.05", "O 135 (In2Ga) 3.15 -0.19 -0.30", "O 167 (InGaZn) 3.18 -0.19 -0.19", "O 153 (InZn2) 3.29 -0.71 -0.13", "O 136 (GaZn3) 3.41 -0.14 -0.06", "Ga 31 (4 O) 3.55 0.28 0.01", "O 82 (In2Ga) 3.56 0.09 -0.10", "O 111 (In2Ga) 3.78 -0.29 -0.05", "O 126 (InGa2) 3.82 -0.23 -0.20", "Ga 41 (4 O) 3.83 -0.05 -0.04", "O 95 (InGa2) 3.90 0.11 -0.04"]}, "initial-state_shifts_in_r²SCAN_of_the_cell's_96_O": {"mean_change_from_the_perfect_film_of_the_10_within_4_Å_eV": -0.17, "greatest_eV": {"here": 1.0, "at_the_same_sites_in_the_perfect_film": 0.85}, "number_over_+0.8_eV": {"here": 1, "at_the_same_sites_in_the_perfect_film": 1}}, "rough_addition_to_the_shifts_beside_the_defect_if_it_were_alone,_with_no_background_or_free_carriers,_as_a_point_charge_in_the_film's_calculated_static_permittivity_eV": -0.3, "mean_seconds_for_one_hole_on_16_vCPUs,_with_the_last_two_starting_from_r²SCAN's_orbitals": {"the start in PBEsol": 316, "r²SCAN": 492, "LAK": 501, "HSE06": 2688}, "run_times": ["r²SCAN ground state, with core levels and field gradients, in VASP, 2 runs (168 to 169 atoms): 637 to 928 s each on 16 vCPUs (AMD EPYC, Intel Xeon).", "single points with a core hole in r²SCAN, then LAK, then HSE06, in VASP, 2 runs (169 atoms): 3,558 to 4,441 s each on 16 vCPUs (AMD EPYC, Intel Xeon).", "LAK ground state, with core levels and field gradients, in VASP (169 atoms): 577 s on 16 vCPUs (AMD EPYC).", "HSE06 ground state, with core levels and field gradients, in VASP (169 atoms): 2,366 s on 16 vCPUs (AMD EPYC)."]}